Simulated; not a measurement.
{"formula": "CoGeOS", "space_group": "P2_1/m", "property": "phonon spectrum", "method": {"name": "harmonic phonons by finite displacements in r²SCAN+rVV10", "program": "Our DFT code for the forces and phonopy 4.13 for the interpolation, with our own scripts for the force constants and sums", "known_error": "In our tests of r²SCAN, 11 of 136 crystals with a measured structure had an imaginary mode, and in 7 crystals whose lowest mode was at 20i to 73i cm⁻¹, VASP's lay within 9 cm⁻¹ of it."}, "notes": ["The force constants are from frozen waves at 8 distinct wavevectors, on a superlattice that is at least 6 Å across.", "The LO–TO splitting is from Born charges and ε∞ found by perturbation theory in our DFT code with PBEsol+U, on the crystal as relaxed in PBEsol+U, with a U of 3.32 eV on Co, so the longitudinal modes and the highest frequency are less sure than the rest.", "The optical frequencies at Γ are without the shift of the longitudinal modes.", "The zone's boundary is listed only where a wave doubles the cell.", "The dispersion's lines are in the reciprocal axes of the conventional cell, and run from Γ up to the wave that doubles the primitive cell. A point with * is interpolated, which is least sure for the lowest branches, and can make a real mode imaginary. At ζ = 0 the longitudinal modes have their shift for that direction. On a superlattice under 10 Å across, a low mode with * can be off by half or more, as one was in our test of HfVGe.", "A negative frequency is an imaginary one.", "Wavevectors q are in the reciprocal axes of the conventional cell.", "The remaining notes are on the crystal's structure and ground state.", "Without a U, the gap in r²SCAN+rVV10 of a compound with moments on an open d shell can be several times too narrow.", "r²SCAN+rVV10 can choose the wrong magnetic order, or give one to a crystal that really has none."], "caution": "Some of these results are doubtful; see the notes after them.", "values": {"has_imaginary_modes": true, "most_imaginary_frequency_cm-1": -207, "most_imaginary_at": "q = (1/2, 1/2, 1/2)", "highest_frequency_cm-1": 672, "optical_frequencies_at_gamma_cm-1": [-26, 30, 45, 93, 106, 139, 142, 168, 171, 178, 202, 207, 256, 263, 309, 326, 340, 343, 573, 578, 610], "highest_longitudinal_frequency_at_gamma_cm-1": 640, "frequencies_at_zone_boundary_cm-1": {"q = (1/2, 1/2, 1/2)": [-207, -207, -17, -17, 113, 113, 126, 126, 133, 133, 184, 184, 204, 204, 212, 212, 244, 244, 270, 270, 321, 321, 672, 672], "q = (1/2, 1/2, 0)": [-207, -207, -17, -17, 113, 113, 125, 125, 132, 132, 184, 184, 204, 204, 212, 212, 244, 244, 270, 270, 321, 321, 672, 672], "q = (0, 0, 1/2)": [-18, -18, 21, 21, 31, 32, 93, 106, 139, 142, 168, 171, 178, 202, 207, 256, 263, 309, 326, 340, 347, 573, 610, 626], "q = (1/2, 0, 0)": [26, 88, 89, 102, 108, 118, 118, 142, 145, 145, 158, 166, 243, 247, 250, 250, 331, 341, 388, 389, 474, 474, 555, 556], "q = (1/2, 0, 1/2)": [26, 88, 88, 103, 108, 118, 118, 142, 145, 145, 158, 166, 243, 247, 249, 250, 330, 340, 388, 389, 474, 474, 555, 555], "q = (0, 1/2, 0)": [76, 76, 81, 81, 117, 117, 119, 119, 125, 125, 162, 162, 248, 248, 260, 260, 327, 327, 392, 392, 500, 500, 524, 524], "q = (0, 1/2, 1/2)": [76, 76, 82, 82, 117, 117, 119, 119, 125, 125, 162, 162, 248, 248, 260, 260, 327, 327, 392, 392, 500, 500, 524, 524]}, "dispersion_cm-1": {"(ζ, 0, 0)": {"ζ = 0": [-26, 0, 0, 0, 31, 45, 93, 106, 139, 142, 168, 178, 188, 202, 207, 263, 309, 326, 338, 340, 354, 573, 578, 610], "ζ = 1/8*": [-29, -11, 46, 52, 55, 72, 107, 109, 137, 164, 166, 172, 195, 211, 217, 285, 299, 326, 335, 343, 387, 545, 568, 609], "ζ = 1/4*": [-44, 18, 69, 88, 99, 113, 116, 133, 135, 154, 164, 179, 206, 229, 235, 276, 327, 338, 343, 346, 451, 484, 551, 601], "ζ = 3/8*": [23, 25, 91, 107, 112, 124, 127, 129, 147, 152, 159, 163, 235, 241, 244, 257, 329, 340, 360, 412, 430, 510, 521, 585], "ζ = 1/2": [26, 88, 89, 102, 108, 118, 118, 142, 145, 145, 158, 166, 243, 247, 250, 250, 331, 341, 388, 389, 474, 474, 555, 556]}, "(0, ζ, 0)": {"ζ = 0": [-22, 0, 0, 0, 30, 45, 93, 106, 139, 142, 171, 178, 189, 202, 207, 256, 309, 326, 340, 343, 352, 573, 578, 610], "ζ = 1/8*": [-32, 24, 50, 56, 60, 61, 94, 114, 140, 163, 165, 169, 195, 214, 221, 282, 299, 324, 341, 342, 383, 544, 571, 605], "ζ = 1/4*": [-45, 38, 75, 92, 93, 102, 109, 126, 135, 155, 158, 175, 204, 237, 244, 277, 323, 336, 350, 351, 438, 481, 564, 586], "ζ = 3/8*": [16, 54, 95, 101, 108, 111, 122, 124, 128, 141, 156, 162, 235, 254, 254, 259, 324, 331, 368, 429, 430, 487, 549, 552], "ζ = 1/2": [76, 76, 81, 81, 117, 117, 119, 119, 125, 125, 162, 162, 248, 248, 260, 260, 327, 327, 392, 392, 500, 500, 524, 524]}, "(0, 0, ζ)": {"ζ = 0": [-26, 0, 0, 0, 30, 45, 93, 106, 139, 142, 168, 171, 178, 202, 207, 256, 263, 309, 326, 340, 355, 573, 610, 641], "ζ = 1/8*": [-25, -5, 6, 7, 29, 44, 93, 106, 139, 142, 168, 171, 178, 202, 207, 256, 263, 309, 326, 340, 354, 573, 610, 639], "ζ = 1/4*": [-24, -10, 11, 16, 27, 41, 93, 106, 139, 142, 168, 171, 178, 202, 207, 256, 263, 309, 326, 340, 351, 573, 610, 634], "ζ = 3/8*": [-22, -14, 16, 24, 25, 37, 93, 106, 139, 142, 168, 171, 178, 202, 207, 256, 263, 309, 326, 340, 348, 573, 610, 628], "ζ = 1/2": [-18, -18, 21, 21, 31, 32, 93, 106, 139, 142, 168, 171, 178, 202, 207, 256, 263, 309, 326, 340, 347, 573, 610, 626]}}, "density_of_states": {"bin_width_cm-1": 40, "percent_of_modes": [2, 5, 10, 16, 12, 10, 9, 3, 11, 2, 2, 2, 2, 2, 2, 3, 2], "percent_imaginary": 5.7}, "mean_frequency_cm-1": null, "zero_point_energy_meV_per_atom": null, "vibrational_entropy_J_per_K_mol_atoms": null, "isochoric_heat_capacity_J_per_K_mol_atoms": null}, "structure": {"cell": {"a": 3.462, "b": 3.342, "c": 11.817, "beta": 92.03}, "sites": [["Co", "2e", 0.2149, 0.25, 0.0698], ["Ge", "2e", 0.7612, 0.25, 0.5921], ["O", "2e", 0.2504, 0.25, 0.5035], ["S", "2e", 0.2606, 0.25, 0.8815]], "relaxed_in": "r²SCAN+rVV10", "starting_structure": "a calculated one from the Open Quantum Materials Database"}, "ground_state": {"method": "r²SCAN+rVV10", "program": "our DFT code", "energy_above_hull_meV_per_atom": 370, "magnetic_order": "antiferromagnetic"}, "notes_on_the_results": {"notes": ["There are imaginary modes at 4 of the 8 wavevectors that were calculated. The lowest calculated mode is 207i cm⁻¹ at q = (1/2, 1/2, 1/2). It has 100% of its kinetic energy on O. O moves furthest. So the crystal would distort at 0 K, unless zero-point motion prevents it. Heat can make such a structure stable, which harmonic phonons can't show.", "The sums over the modes don't count as values, since they need every mode to be real. With every imaginary mode, which is 5.7% of all, taken as a real one of the same size, the sums over the zone give a mean frequency of 235 cm⁻¹, a zero-point energy of 43.7 meV per atom, and at 298 K an entropy of 29.3 and a heat capacity of 21.9 J/(K·mol of atoms).", "The forces are those of its calculated antiferromagnetic order at 0 K.", "The remaining notes are on the crystal's structure and ground state.", "The crystal's relaxation began in space group P4/nmm with 8 atoms in the primitive cell, and didn't keep that symmetry."]}, "run_times": {"this_property": ["Our DFT code, r²SCAN+rVV10 single point, 65 runs (spin-polarised): from 29 s (16 atoms, 192 k-points) to 2.3 min (32 atoms, 96 k-points) on 16 vCPUs (AMD EPYC), summing to 93 min.", "Our DFT code, PBEsol+U single point, 8 runs (16 atoms, spin-polarised): from 8 s (24 k-points, light settings) to 25 s (40 k-points) on 4 vCPUs (AMD EPYC), summing to 2.1 min.", "Our DFT code, PBEsol+U single point (16 atoms, 168 k-points, spin-polarised): 22 s on 16 vCPUs (AMD EPYC).", "Our DFT code, PBEsol+U search for the lowest filling of the orbitals, 3 runs (16 atoms, spin-polarised, light settings): from 17 s to 7.6 min (both of those: 12 k-points) on 4 vCPUs (AMD EPYC), summing to 11 min.", "Our DFT code, PBEsol+U relaxation, 5 runs (16 atoms): from 18 s (192 k-points, 6 steps) to 2.1 min (168 k-points, spin-polarised, 25 steps) on 16 vCPUs (AMD EPYC), summing to 4.6 min.", "Our DFT code, PBEsol+U single point with band energies, 2 runs (16 atoms, 168 k-points, spin-polarised): 14 s (bands at 21 k-points) and 31 s (bands at 109 k-points) on 16 vCPUs (AMD EPYC).", "Our DFT code, PBEsol+U DFPT permittivity and Born charges with their ground state (16 atoms, 120 k-points, 1,440-point k-mesh for the field's response in a reduced basis, spin-polarised): 8.5 min on 32 vCPUs (Intel Xeon).", "phonopy, phonon spectrum and thermal properties from given force constants (8 atoms): 3 s on 4 vCPUs (AMD EPYC).", "phonopy, phonon density of states from given force constants (8 atoms): 2 s on 4 vCPUs (AMD EPYC).", "phonopy, phonon dispersion from given force constants (8 atoms): 2 s on 4 vCPUs (AMD EPYC).", "Together these used 32 vCPU-hours."]}}